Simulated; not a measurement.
{"formula": "BaMg3", "space_group": "Fm-3m", "property": "optical response and colour of a metal", "method": {"name": "r²SCAN", "program": "dft", "known_error": "In our tests on 21 metals, its reflectance near 633 nm missed the measured one by 4 percentage points in the median, but by 19 to 28 in copper, TiN and AuAl₂, and in an earlier test by 38 in VN."}, "notes": ["The spectrum is that of independent particles, without local fields or spin–orbit coupling. The free electrons' damping isn't calculated, but taken as 0.1 eV. The transitions between bands are smeared by 0.1 eV, and their lifetimes, which would smooth peaks and dips, are left out.", "A reflectance is a flat surface's at normal incidence, and the colour is that of its mirror reflection in daylight. They and ε are means over polarisations. The film is free-standing and has that mean ε, and the sunlight is AM1.5G. The sphere is far smaller than the wavelength, and a value for a range is a mean over photon energy.", "The lowest plasmon is taken as the first energy at which ε₁ rises through zero with an ε₂ under 2, or under 5 if that zero is sharp. The strongest peak of energy loss can lie far higher. Over 8 eV ε₁ often grazes zero, so the plasmon can be many eV wide, and another zero could have counted. Its energy hasn't been tested against measurement."], "values": {"unscreened_plasma_energy_of_free_electrons_eV": 3.06, "lowest_plasmon_eV": 9.59, "interband_onset_eV": null, "reflectance_percent": {"450 nm": 65, "550 nm": 61, "633 nm": 60, "650 nm": 59}, "permittivity_at_633_nm": {"ε1": -4.6, "ε2": 23}, "interband_ε2": {"0.5 eV": 48, "0.75 eV": 33, "1 eV": 25, "1.25 eV": 21, "1.5 eV": 25, "2 eV": 22, "3 eV": 8.3, "5 eV": 2.3}, "plasmonic_quality_−ε1/ε2_at_633_nm": 0.2, "colour_CIELAB": {"L*": 83, "a*": 1, "b*": -3, "C*": 3}, "sunlight_absorbed_by_an_opaque_piece_percent": 40, "daylight_through_a_10_nm_film_percent": 23, "absorption_of_a_small_sphere_in_water_um2_per_um3": {"400 to 700 nm": 18, "700 to 1350 nm": 5.7}, "mean_interband_ε2_from_800_to_2500_nm": 28}, "structure": {"cell": {"a": 7.871}, "sites": [["Ba", "4a", 0, 0, 0], ["Mg", "4b", 0.5, 0.5, 0.5], ["Mg", "8c", 0.25, 0.25, 0.25]], "relaxed_in": "r²SCAN", "starting_structure": "a calculated one from the Alexandria database"}, "ground_state": {"method": "r²SCAN", "program": "dft", "energy_above_hull_meV_per_atom": 82, "magnetic_order": "none"}, "notes_on_the_results": {"notes": ["The mean ε₁ first rises through zero at 1.15 eV, but with an ε₂ of 22 that is too damped to count as a plasmon. The lowest zero that is sharp, or has little loss, is the plasmon at 9.59 eV.", "The mean ε₂ of the transitions between bands is already over 1 at 0.3 eV, the lowest energy that is looked at, so no onset is given. A clear window, in which it stays under 1 just above the plasmon, is looked for only where the plasmon lies under 5 eV.", "The absorption of a small sphere of it in water has no strong, clear peak between 0.5 and 5 eV, but rises to 215 μm² per μm³ by 5 eV. The sphere's plasmon needs ε₁ near −3.5 and a small ε₂.", "The remaining notes are on the crystal's structure and ground state.", "Another structure of this formula, one from Alexandria in space group Cmcm, lies 10 meV per atom below the crystal."]}, "run_times": {"this_property": ["r²SCAN single point with independent-particle optics (4 atoms, 8×8×8 k-mesh, 60 bands, k·p interpolation between the k-points): 19 s on 4 vCPUs (Intel Xeon)."]}}